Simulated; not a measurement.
{"material": "amorphous B₀.₉Hf₀.₁O₁.₅₅ on GaN", "family": "amorphous insulators on GaN and silicon carbide", "design": {"channel": "GaN", "host": "B", "guest": "Hf", "share": 0.1, "nitrogen": 0}, "what": "one cell of amorphous B₀.₉Hf₀.₁O₁.₅₅", "formula": "Hf5B44O76", "method": "Quenched from the melt with the learned potential PET-MAD, which also gave the vibrations, and relaxed with its cell in r²SCAN (our DFT code). The gap with vibrations is from one snapshot, so its difference from the gap at rest is noisy. A gap is at Γ. It passes over one filled level for every 20 anions, and up to as many empty ones that are spread over fewer than ten atoms. The optical permittivity is from r²SCAN in VASP.", "check_against_measurements": {"summary": "Barriers for holes were compared with 18 photoemission values from three groups, mostly of simple oxides on GaN. A change of insulator within one group's values was 0.63 eV off, against 1.03 eV for predicting no change, but among the metal oxides alone it was hardly better than predicting no change. Barriers for electrons failed the same check (1.6 eV off, no better than no change), and oxynitrides, the interface's own dipole and the other properties are unchecked.", "properties": {"barrier for holes": {"bar": "missed, with an error in a change of 0.63 eV, where 0.5 was allowed and predicting no change gives 1.03", "least_change_taken_as_resolved": "0.65 eV"}}, "failed": {"barrier for electrons": "an error in a change of 1.63 eV, against a bar of 0.50 and 1.60 for predicting no change"}}, "caveats": ["The hybrid's gaps of these glasses can miss those of real films by about 2 eV either way. Silica's is 9.9 eV against a measured 8.9 (Afanas'ev and Stesmans, 2000), and MgO's barriers on GaN are 2.3 eV for holes and 0.1 for electrons, against a measured 1.2 and 2.8 (Supardan and colleagues, 2019)."], "caution": "Some of these results are doubtful; see the notes after them.", "quench_ps": 13.8, "partly_crystallised": false, "density_g_cm3": 2.29, "optical_permittivity_zz": 2.133, "gap_ev": {"r2scan": 5.692, "hse06": 6.757, "dielectric_dependent_pbe0": 10.04, "dielectric_dependent_pbe0_with_vibrations": 9.162}, "cations": {"B": {"anions_around": 3.023, "median_bond_angstrom": 1.366}, "Hf": {"anions_around": 5.6, "median_bond_angstrom": 2.01}}, "largest_force_left_ev_angstrom": 0.051, "structure_from_learned_potential": {"lattice_angstrom": [[12.397, 0.0, 0.0], [0.0, 12.397, 0.0], [0.0, 0.0, 12.397]], "sites_fractional": [["O", 0.2132, 0.3042, 0.6547], ["O", 0.9688, 0.0658, 0.8103], ["O", 0.3149, 0.9616, 0.9113], ["O", 0.3668, 0.8404, 0.3694], ["B", 0.6379, 0.6971, 0.0219], ["Hf", 0.5597, 0.4545, 0.2445], ["B", 0.7748, 0.1045, 0.2662], ["B", 0.9131, 0.8989, 0.0514], ["O", 0.9684, 0.0043, 0.6244], ["O", 0.7184, 0.1725, 0.3342], ["B", 0.5719, 0.329, 0.4637], ["B", 0.7196, 0.1608, 0.0766], ["Hf", 0.0655, 0.7246, 0.4482], ["O", 0.9149, 0.9261, 0.1588], ["O", 0.2919, 0.1627, 0.5567], ["O", 0.0343, 0.6082, 0.0099], ["O", 0.598, 0.9055, 0.5646], ["B", 0.8286, 0.7298, 0.5893], ["B", 0.2901, 0.27, 0.5845], ["B", 0.1172, 0.6332, 0.0734], ["O", 0.0521, 0.4659, 0.232], ["B", 0.1557, 0.4736, 0.1875], ["B", 0.7197, 0.3571, 0.0926], ["B", 0.2125, 0.8124, 0.0605], ["O", 0.3203, 0.7941, 0.055], ["B", 0.4272, 0.4234, 0.5598], ["B", 0.8813, 0.4607, 0.5735], ["B", 0.6083, 0.9839, 0.0691], ["O", 0.671, 0.0785, 0.0207], ["O", 0.4759, 0.9886, 0.331], ["O", 0.4126, 0.4168, 0.1961], ["O", 0.3439, 0.0043, 0.4672], ["O", 0.1677, 0.9086, 0.0246], ["B", 0.6367, 0.8166, 0.1587], ["O", 0.3409, 0.2716, 0.296], ["Hf", 0.4243, 0.8355, 0.943], ["O", 0.5517, 0.9364, 0.7542], ["O", 0.1407, 0.0491, 0.9046], ["B", 0.4385, 0.623, 0.5698], ["Hf", 0.6334, 0.0365, 0.858], ["O", 0.193, 0.7584, 0.3669], ["O", 0.6957, 0.4361, 0.3394], ["O", 0.098, 0.8911, 0.7097], ["B", 0.1666, 0.802, 0.7095], ["B", 0.5996, 0.9587, 0.6607], ["B", 0.1298, 0.2641, 0.7134], ["B", 0.1117, 0.6198, 0.6753], ["O", 0.8546, 0.5655, 0.1235], ["B", 0.4259, 0.2534, 0.3601], ["O", 0.3531, 0.3451, 0.5338], ["O", 0.8294, 0.4994, 0.6633], ["O", 0.6682, 0.0514, 0.6723], ["O", 0.7559, 0.1045, 0.509], ["O", 0.1412, 0.7384, 0.0987], ["O", 0.716, 0.6517, 0.9635], ["O", 0.351, 0.6536, 0.3554], ["O", 0.1281, 0.7038, 0.7452], ["O", 0.5425, 0.9595, 0.9692], ["B", 0.8625, 0.5858, 0.7267], ["O", 0.792, 0.9999, 0.8501], ["B", 0.5326, 0.9505, 0.2446], ["B", 0.3556, 0.112, 0.4824], ["B", 0.0439, 0.4301, 0.6778], ["O", 0.3974, 0.5227, 0.5957], ["O", 0.9865, 0.4297, 0.5815], ["O", 0.8747, 0.7432, 0.4868], ["O", 0.8388, 0.1301, 0.6808], ["B", 0.5052, 0.2474, 0.7836], ["O", 0.6378, 0.4269, 0.1094], ["O", 0.2679, 0.8124, 0.6722], ["O", 0.4217, 0.7093, 0.6329], ["O", 0.9331, 0.9864, 0.9827], ["O", 0.7239, 0.849, 0.4316], ["O", 0.8968, 0.8007, 0.0118], ["B", 0.3019, 0.7521, 0.3642], ["O", 0.0029, 0.6042, 0.3606], ["O", 0.8202, 0.3751, 0.1345], ["O", 0.8281, 0.4512, 0.4775], ["B", 0.4589, 0.6326, 0.3738], ["B", 0.3255, 0.3638, 0.2317], ["O", 0.5427, 0.7354, 0.9834], ["O", 0.886, 0.8363, 0.3248], ["B", 0.3578, 0.756, 0.7095], ["O", 0.8208, 0.0124, 0.3042], ["O", 0.0482, 0.3341, 0.7347], ["O", 0.8759, 0.4746, 0.2912], ["O", 0.5342, 0.4033, 0.5336], ["O", 0.1824, 0.5532, 0.1202], ["B", 0.795, 0.4534, 0.374], ["B", 0.8252, 0.8117, 0.4119], ["O", 0.6498, 0.2582, 0.4923], ["B", 0.0422, 0.9185, 0.6185], ["B", 0.7061, 0.1771, 0.4425], ["B", 0.8917, 0.0117, 0.8881], ["B", 0.0881, 0.0909, 0.8244], ["O", 0.5738, 0.8478, 0.2451], ["O", 0.4983, 0.637, 0.4772], ["O", 0.221, 0.3897, 0.2152], ["B", 0.8722, 0.9261, 0.2569], ["B", 0.3954, 0.9432, 0.3894], ["O", 0.0914, 0.5196, 0.718], ["O", 0.1243, 0.1587, 0.7472], ["B", 0.6808, 0.8407, 0.5331], ["O", 0.8788, 0.5838, 0.8313], ["O", 0.5181, 0.3225, 0.3605], ["O", 0.0496, 0.8654, 0.5256], ["O", 0.4438, 0.3087, 0.736], ["O", 0.5704, 0.1815, 0.831], ["B", 0.847, 0.4741, 0.1731], ["B", 0.9261, 0.0678, 0.6999], ["O", 0.8853, 0.6794, 0.6656], ["O", 0.702, 0.2614, 0.0388], ["O", 0.382, 0.7557, 0.8138], ["B", 0.9874, 0.5204, 0.2986], ["O", 0.783, 0.1355, 0.1621], ["O", 0.5469, 0.0191, 0.1597], ["B", 0.2146, 0.9721, 0.9464], ["B", 0.7538, 0.0969, 0.6173], ["Hf", 0.8773, 0.6454, 0.9815], ["O", 0.6555, 0.712, 0.1349], ["O", 0.6787, 0.8961, 0.0927], ["O", 0.7301, 0.7757, 0.6086], ["O", 0.1152, 0.6371, 0.5669], ["O", 0.5236, 0.5971, 0.294], ["O", 0.4339, 0.1696, 0.4287]]}, "structure_after_r2scan": {"lattice_angstrom": [[12.549, 0.154, -0.296], [0.154, 12.149, 0.299], [-0.296, 0.299, 12.305]], "sites_fractional": [["O", 0.2222, 0.2761, 0.6527], ["O", 0.9908, 0.0417, 0.8095], ["O", 0.3415, 0.9311, 0.905], ["O", 0.2971, 0.8833, 0.2762], ["B", 0.6677, 0.6979, 0.0523], ["Hf", 0.5087, 0.4833, 0.282], ["B", 0.7801, 0.1203, 0.2558], ["B", 0.9284, 0.8902, 0.0673], ["O", 0.9883, 0.9936, 0.621], ["O", 0.7274, 0.1897, 0.3218], ["B", 0.5819, 0.3219, 0.484], ["B", 0.6902, 0.1758, 0.0733], ["Hf", 0.0435, 0.7344, 0.4218], ["O", 0.9307, 0.9414, 0.165], ["O", 0.2895, 0.1381, 0.5435], ["O", 0.064, 0.6104, 0.0431], ["O", 0.608, 0.9616, 0.5315], ["B", 0.8309, 0.7747, 0.6069], ["B", 0.296, 0.242, 0.5833], ["B", 0.1451, 0.6077, 0.1186], ["O", 0.0251, 0.443, 0.3255], ["B", 0.1199, 0.452, 0.2728], ["B", 0.6512, 0.3669, 0.127], ["B", 0.2706, 0.7409, 0.0322], ["O", 0.3648, 0.7231, 0.9866], ["B", 0.4412, 0.3822, 0.6103], ["B", 0.8592, 0.4925, 0.5864], ["B", 0.6041, 0.9957, 0.0381], ["O", 0.6639, 0.0997, 0.9963], ["O", 0.427, 0.0181, 0.2627], ["O", 0.3596, 0.437, 0.2624], ["O", 0.3239, 0.0018, 0.4204], ["O", 0.209, 0.8357, 0.0056], ["B", 0.6303, 0.8401, 0.1605], ["O", 0.3405, 0.2537, 0.3286], ["Hf", 0.464, 0.8145, 0.9059], ["O", 0.5528, 0.9935, 0.7159], ["O", 0.159, 0.9978, 0.9081], ["B", 0.4192, 0.5829, 0.5548], ["Hf", 0.6551, 0.053, 0.835], ["O", 0.1492, 0.7732, 0.3195], ["O", 0.6554, 0.4797, 0.3621], ["O", 0.1158, 0.8637, 0.7049], ["B", 0.1862, 0.773, 0.6997], ["B", 0.6104, 0.0104, 0.6297], ["B", 0.139, 0.2383, 0.7075], ["B", 0.1125, 0.5937, 0.6391], ["O", 0.8976, 0.5108, 0.1405], ["B", 0.433, 0.2413, 0.3893], ["O", 0.3699, 0.3139, 0.5501], ["O", 0.841, 0.5465, 0.6781], ["O", 0.6956, 0.0834, 0.6545], ["O", 0.7954, 0.1194, 0.4965], ["O", 0.2358, 0.6664, 0.1088], ["O", 0.7472, 0.6308, 0.0242], ["O", 0.3217, 0.7124, 0.3749], ["O", 0.1496, 0.668, 0.7103], ["O", 0.5677, 0.9568, 0.9297], ["B", 0.8757, 0.6253, 0.7478], ["O", 0.8087, 0.0007, 0.8465], ["B", 0.4973, 0.9743, 0.1945], ["B", 0.3551, 0.0939, 0.47], ["B", 0.0291, 0.4054, 0.6567], ["O", 0.4098, 0.4928, 0.6205], ["O", 0.9418, 0.4176, 0.5847], ["O", 0.8719, 0.7638, 0.5036], ["O", 0.872, 0.132, 0.6766], ["B", 0.5293, 0.2758, 0.7687], ["O", 0.5674, 0.431, 0.1487], ["O", 0.2896, 0.7946, 0.6918], ["O", 0.403, 0.6855, 0.5904], ["O", 0.9526, 0.9619, 0.9809], ["O", 0.7264, 0.8709, 0.4171], ["O", 0.9091, 0.7854, 0.0538], ["B", 0.2557, 0.7897, 0.3206], ["O", 0.9499, 0.6263, 0.3462], ["O", 0.7536, 0.3878, 0.1604], ["O", 0.79, 0.509, 0.4974], ["B", 0.41, 0.6511, 0.3602], ["B", 0.2958, 0.355, 0.2899], ["O", 0.587, 0.7357, 0.982], ["O", 0.8961, 0.8489, 0.3351], ["B", 0.3868, 0.7395, 0.6834], ["O", 0.839, 0.0324, 0.3012], ["O", 0.0478, 0.3012, 0.7056], ["O", 0.8374, 0.4746, 0.3145], ["O", 0.55, 0.3666, 0.5738], ["O", 0.1422, 0.5433, 0.2143], ["B", 0.756, 0.487, 0.3948], ["B", 0.827, 0.8285, 0.4159], ["O", 0.6798, 0.27, 0.4866], ["B", 0.0599, 0.9038, 0.6136], ["B", 0.732, 0.1921, 0.4318], ["B", 0.9098, 0.9965, 0.8855], ["B", 0.1099, 0.0584, 0.8306], ["O", 0.5466, 0.8731, 0.2214], ["O", 0.4448, 0.5748, 0.4459], ["O", 0.187, 0.3615, 0.2889], ["B", 0.8873, 0.9426, 0.2609], ["B", 0.3516, 0.9665, 0.3205], ["O", 0.0918, 0.4901, 0.6832], ["O", 0.1468, 0.1375, 0.764], ["B", 0.6887, 0.8888, 0.5178], ["O", 0.9001, 0.6071, 0.8531], ["O", 0.5134, 0.3202, 0.3882], ["O", 0.0664, 0.8604, 0.5168], ["O", 0.4493, 0.3312, 0.7312], ["O", 0.6063, 0.216, 0.808], ["B", 0.8245, 0.4598, 0.1946], ["B", 0.9518, 0.057, 0.6969], ["O", 0.8811, 0.7316, 0.6979], ["O", 0.637, 0.2732, 0.0686], ["O", 0.4636, 0.7516, 0.7612], ["B", 0.9473, 0.5212, 0.3272], ["O", 0.7695, 0.1392, 0.147], ["O", 0.5201, 0.0332, 0.1022], ["B", 0.2429, 0.9205, 0.9387], ["B", 0.7879, 0.1142, 0.6057], ["Hf", 0.906, 0.6295, 0.0138], ["O", 0.6669, 0.734, 0.1603], ["O", 0.6767, 0.9185, 0.0945], ["O", 0.7408, 0.8404, 0.6102], ["O", 0.0958, 0.6214, 0.5313], ["O", 0.4644, 0.6404, 0.2694], ["O", 0.4514, 0.1443, 0.4487]]}, "notes_on_the_results": {"known_limit": "Against 12 measured cases on GaN and SiC, ten of this method's conduction edges were within about 0.8 eV, as often high as low. MgO's was about 3 eV too low, and that of an oxide of Al and Ti 1.5 eV too high. So a change in the barrier for electrons between insulators was no better than predicting none. "}, "run_times": ["r²SCAN and HSE06 on the channel's crystal in our DFT code (4 atoms): 11 s on 16 vCPUs (Intel Xeon).", "melt, quench and vibrations of the glass with PET-MAD, 6 runs (125 atoms): 3,006 to 3,530 s each on 4 vCPUs (AMD EPYC, Intel Xeon).", "r²SCAN relaxation of the glass in our DFT code, 6 runs (125 atoms): 363 to 659 s each on 16 vCPUs (AMD EPYC).", "levels of the glass in our DFT code, once with HSE06 and twice with dielectric-dependent PBE0, 6 runs (125 atoms): 236 to 703 s each on 16 vCPUs (AMD EPYC, Intel Xeon).", "melt and quench of the insulator on the channel with PET-MAD, 10 runs (307 atoms): 1,235 to 3,859 s each on 16 vCPUs (AMD EPYC).", "r²SCAN relaxation of the stack in our DFT code, 10 runs (397 atoms): 432 to 1,212 s each on 16 vCPUs (AMD EPYC, Intel Xeon)."]}